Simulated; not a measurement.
{"formula": "EuY2F8", "space_group": "Cm", "property": "orbital make-up of the electronic states", "method": {"name": "r²SCAN, with Löwdin's projections of the states", "program": "our DFT code", "known_error": "In our tests on 61 crystals, our DFT code and VASP agreed within 0.05 eV on a centre and 1 point on a share nine times in ten, but another choice of orbitals often changes a share by 10 to 60% of itself, and typically moves a centre by 0.1 eV, or by 0.3 for an early metal's d and 0.7 for a metal's p."}, "notes": ["Our DFT code projects the states on free atoms' orbitals, made orthogonal by Löwdin's method, and our own script averages over energy, so counts and shares are approximate.", "A shell's centre is the mean energy of the middle 80% of its filled states, over all its element's atoms, and its marks are the means around their 10% and 90% points. Its count includes its share of the bonds, so a formally empty shell has one too.", "What a shell has below the lowest energy that is counted, as in the 2s bands of N, O and F, is left out, so its count can be short.", "Energies are from the valence-band top, and states are counted down to −12 eV. A shell may have gaps between its marks, so its centre is a mean and needn't be a level. Weight in a distant band can pull a mark far out, and the centre too.", "The shares of the highest filled and the lowest empty state are means over any states that are degenerate with them. Those within 0.3 eV can differ, since a flatter band nearby can outweigh that state.", "The rest of the states lies in shells that aren't named, such as most elements' outer s, or in no orbital, as between the atoms. At the lowest empty state it is so large that the named shells are a poor description. Most metals' empty p shells aren't projected on, so their neighbours' counts and shares take in part of that weight.", "The d shells of Eu and Y are wide enough to take in part of the neighbours' states, so their weight in the filled states can be too high.", "These states are calculated without spin–orbit coupling, which would split Eu 4f.", "The remaining notes are on the crystal's structure and ground state.", "r²SCAN can make the volume of a compound of divalent Eu 5% too small.", "r²SCAN puts europium's filled 4f states too high, so the real gap may be much wider than r²SCAN's.", "r²SCAN can choose the wrong magnetic order, or give one to a crystal that really has none."], "caution": "The crystal's structure or ground state is in some doubt; see the notes after the results.", "values": {"filled_shells": {"Eu 5d": {"electrons_per_atom": 0.6, "centre_eV": -8.26, "lower_mark_eV": -9.2, "upper_mark_eV": -7.1}, "Eu 4f": {"electrons_per_atom": 7.0, "centre_eV": -0.05, "lower_mark_eV": -0.1, "upper_mark_eV": 0.0}, "Y 4d": {"electrons_per_atom": 0.9, "centre_eV": -8.58, "lower_mark_eV": -9.2, "upper_mark_eV": -7.4}, "F 2p": {"electrons_per_atom": 5.6, "centre_eV": -7.73, "lower_mark_eV": -9.0, "upper_mark_eV": -6.7}}, "shares_within_0.3_eV_of_the_valence_band_top_percent": {"Eu 4f": 99}, "shares_within_0.3_eV_of_the_conduction_band_bottom_percent": {"Y 4d": 67, "F 2p": 3, "Eu 5d": 1, "the rest": 28}, "shares_of_the_highest_filled_state_percent": {"Eu 4f": 99, "F 2p": 1}, "shares_of_the_lowest_empty_state_percent": {"Y 4d": 51, "F 2p": 2, "the rest": 46}, "other_spins_edge_below_the_valence_band_top_eV": 6.31, "other_spins_edge_above_the_conduction_band_bottom_eV": 0.1, "top_and_bottom_have_opposite_spins": false}, "structure": {"cell": {"a": 6.903, "b": 10.259, "c": 4.215, "beta": 101.96}, "sites": [["Eu", "2a", 0, 0, 0], ["Y", "4b", 0.0031, 0.322, 0.4538], ["F", "2a", 0.3842, 0, 0.1611], ["F", "2a", 0.6243, 0, 0.7458], ["F", "4b", 0.0002, 0.2479, 0.9513], ["F", "4b", 0.1906, 0.1358, 0.5185], ["F", "4b", 0.3123, 0.364, 0.3749]], "relaxed_in": "r²SCAN", "starting_structure": "a calculated one from the Alexandria database"}, "ground_state": {"method": "r²SCAN", "program": "our DFT code", "energy_above_hull_meV_per_atom": 13, "magnetic_order": "ferromagnetic", "kind_of_order_is_decided_in_this_method": false}, "notes_on_the_results": {"notes": ["The remaining notes are on the crystal's structure and ground state.", "The magnetic order is undecided, since the lowest states are too close to rank with confidence.", "The gap depends on the order: in r²SCAN and on the same k-points, another state, with opposed spins and no net moment, has a gap that is 0.05 eV wider."]}, "run_times": {"this_property": ["Our DFT code, r²SCAN single point with density of states (11 atoms, 150 k-points, 1,400-point k-mesh for the density of states, spin-polarised): 2.8 min on 16 vCPUs (Intel Xeon)."]}}